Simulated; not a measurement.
{"molecule": "Fe(C4H6)", "what": "How (butadiene)iron ionises, takes up an electron and breaks into ions, in the gas", "formula": "C4H6Fe", "ligands": {"C4H6": "butadiene"}, "about": "Each species is calculated as one molecule in vacuum, in its lowest form found. Molecules are chosen to fill series, and some have never been made.", "series": ["The ions of M(C4H6), in the gas", "The ions of FeL (L neutral), in the gas", "The ions of Fe(C4H6)(CO)ₙ, in the gas", "Ions by the loss of C4H6 from M(C4H6), in the gas", "Ions by the loss of L from FeL (L neutral), in the gas", "Ions by the loss of C4H6 from Fe(C4H6)(CO)ₙ, in the gas"], "method": {"program": "PySCF 2.15.1, with density fitting. Our own code converges most of its orbitals, by direct minimisation, moves the atoms, and does some of its sums in a faster order.", "structures": "Relaxed in ωB97X-D3(BJ) and def2-TZVP (def2-SVP on C and H past 12 atoms), with core potentials beyond Kr, and with diffuse s and p functions for an anion. Differences of its forces gave the harmonic vibrations. Hirshfeld's charges and spins rest on spherical, spin-restricted Hartree–Fock atoms in their ground configurations, with fractional fillings.", "search": "A neutral's shapes, conformers and spins were searched with the learned potential OrbMol-v2, and then with DFT. Each ion was relaxed in its likely spins, first in def2-SVP, from the neutral's structure, from forms that the potential proposed and, with up to 8 atoms, from stretched and bent ones. It's the lowest form that any start reached, even if its bonds changed. Other isomers weren't searched for, and may lie lower.", "energies": "Differences of single points on those structures, with all electrons and scalar relativity (X2C), in x2c-TZVPPall with diffuse s, p and d functions (on H, x2c-TZVPall with a diffuse s). Each electronic state is the lowest found in ωB97X-D3(BJ), and the other methods start from it. Open shells are unrestricted, and so is a singlet where that was found to lower it. The main method is ωB97M-V, whose VV10 term is added after convergence, and B2GP-PLYP is a double hybrid. Each species has the spin that is lowest in ωB97M-V, unless all three other functionals put another lower. PBE0, and r²SCAN more so, tend to spread a hole or an extra electron too widely, which makes such ions too stable. An anion counts only if it holds its electron, in ωB97M-V and at its own structure, since the energy of one that doesn't depends on the basis.", "CCSD(T)": "On BHandHLYP's determinant of the same state, in x2c-QZVPPall with diffuse s to f functions (on H, x2c-TZVPPall with diffuse s and p). The empty orbitals are cut to the natural ones with fillings over about 10⁻⁴, and MP2 adds the rest. The valence is correlated, with the outer core of groups 1 to 12 and the filled d shell of groups 13 and 14. It isn't extrapolated to a complete basis.", "shared_terms": "Every method's value includes the same spin–orbit shift, from two-component X2C with Boettger's screening, in a split-valence basis, with 30% exact and 70% non-collinear Slater exchange, whose spin part is scaled where a transition metal's spin would otherwise change. In tests that scaling itself lowered a state by up to 0.14 eV (2% of an ionisation energy), and which states had it isn't recorded. The shift can also miss much of a degenerate level's lowering, which matters most in small radicals of heavy metals. Adiabatic values and thresholds are for 0 K, with the same unscaled zero-point energies. Vertical ones have none. An affinity is positive where the anion lies below the neutral.", "neutrals_whose_search_was_refined_in_PBE0-D3(BJ)_in_dft": ["Fe(C4H6)", "1,3-C4H6"]}, "checks_against_measurements": ["On 24 measured vertical ionisation energies of transition metals' compounds (d⁰ and d¹⁰ halides and oxides, metallocenes and two carbonyls), ωB97M-V is off by a mean of 0.22 eV (2.3%), which passes the limit of 5% that was set beforehand, as do its trends. It had no case like this one, so this counts as unchecked.", "On 23 measured adiabatic ionisation energies of transition metals' compounds (small oxides, carbonyls, Cp compounds and three monofluorides), ωB97M-V is off by a mean of 0.22 eV (2.9%), which passes the limit of 5% that was set beforehand, as do its trends. It had no case like this one, so this counts as unchecked.", "On 36 measured adiabatic electron affinities of transition metals' compounds (mostly oxides and carbonyls, with only two halides), ωB97M-V is off by a mean of 0.20 eV (9.8%), which passes the limit of 12% that was set beforehand, as do its trends. It had no case like this one, so this counts as unchecked.", "On 14 measured vertical detachment energies (two thirds of them of metal halides' closed-shell anions), ωB97M-V is off by a mean of 0.13 eV (2.7%), but that is too few to judge. It gave no value for 1 more. Its mean signed error is -2.0%, and its largest is 0.22 eV. Its differences between related molecules are 17% off, and 5 of the 5 that are clearly not zero have the right sign. The other methods' mean errors are PBE0-D3(BJ) 11.1% on 14, r²SCAN-D4 15.0% on 14, B2GP-PLYP-D3(BJ) 5.4% on 14, CCSD(T) 1.2% on 14.", "On 16 measured thresholds of dissociative ionisation (of halomethanes, three hydrides and three carbonyls), ωB97M-V is off by a mean of 0.25 eV (2.1%), which passes the limit of 3% that was set beforehand, as do its trends. It had no case like this one, so this counts as unchecked.", "Vertical affinities and the other thresholds have no check of their own."], "check_of_the_search": "120 of these molecules, of up to 25 atoms, were drawn at random and calculated again from other starts, with twice the search. Of 63 main-group ones, 59 kept their ionisation energies and adiabatic affinity within 0.05 eV (about 0.5% of an ionisation energy), and in 1 a value changed by over 0.2 eV or only one search found the ion. Of 57 with a transition metal, 54 kept their ionisation energies and adiabatic affinity within 0.05 eV (about 0.5% of an ionisation energy), and in none a value changed by over 0.2 eV or only one search found the ion.", "check_in_a_second_code": "Psi4 1.11 repeated ωB97M-V's single points for 56 small molecules drawn at random, from its own first guess and with no search for the electronic state. Of 99 adiabatic ionisation energies and affinities, 88 agree within 0.02 eV (about 0.2% of an ionisation energy, or 1% of an affinity), and 9 differ by over 0.1 eV. In 8 of those Psi4's total energies are the higher, as they would be if it stopped in a higher state. The median difference is 0.3 meV. ", "doubts": ["Some of these results are doubtful; see the notes after them."], "ionisation": {"vertical_ionisation_energy": {"eV": {"ωB97M-V": 6.73, "PBE0-D3(BJ)": 6.88, "r²SCAN-D4": 6.93, "B2GP-PLYP-D3(BJ)": 6.93, "CCSD(T)": 6.95}, "agreement": "They agree on its sign, and span 0.22 eV (3% of ωB97M-V's).", "of_which_eV": {"spin–orbit": 0.0}}, "adiabatic_ionisation_energy": {"eV": {"ωB97M-V": 6.25, "PBE0-D3(BJ)": 6.49, "r²SCAN-D4": 6.6, "B2GP-PLYP-D3(BJ)": 6.4, "CCSD(T)": 6.56}, "agreement": "They agree on its sign, and span 0.35 eV (6% of ωB97M-V's).", "of_which_eV": {"zero-point": 0.03, "spin–orbit": 0.0}}, "the_ion's_relaxation_from_the_neutral's_structure_in_ωB97M-V_eV": -0.51, "the_orbital_that_is_emptied_in_ωB97M-V": {"percent_on": {"C 2p": 53, "Fe 4s": 38, "Fe 3d": 4}, "rms_radius_Å": 2.1, "without_that_electron_it_is_a": "quartet"}}, "attachment": {"vertical_electron_affinity": {"eV": {"ωB97M-V": 0.5, "PBE0-D3(BJ)": 0.39, "r²SCAN-D4": 0.49, "B2GP-PLYP-D3(BJ)": 0.32, "CCSD(T)": 0.46}, "agreement": "They agree on its sign, and span 0.18 eV (36% of ωB97M-V's).", "of_which_eV": {"spin–orbit": 0.0}}, "adiabatic_electron_affinity": {"eV": {"ωB97M-V": 0.61, "PBE0-D3(BJ)": 0.48, "r²SCAN-D4": 0.53, "B2GP-PLYP-D3(BJ)": 0.43, "CCSD(T)": 0.51}, "agreement": "They agree on its sign, and span 0.18 eV (30% of ωB97M-V's).", "of_which_eV": {"zero-point": 0.06, "spin–orbit": 0.0}}, "anion's_vertical_detachment_energy": {"eV": {"ωB97M-V": 0.65, "PBE0-D3(BJ)": 0.54, "r²SCAN-D4": 0.65, "B2GP-PLYP-D3(BJ)": 0.43, "CCSD(T)": 0.58}, "agreement": "They agree on its sign, and span 0.22 eV (34% of ωB97M-V's).", "of_which_eV": {"spin–orbit": 0.0}}, "the_ion's_relaxation_from_the_neutral's_structure_in_ωB97M-V_eV": -0.05, "the_extra_electron's_orbital_in_the_relaxed_anion_in_ωB97M-V": {"percent_on": {"Fe 4s": 44, "Fe 3d": 34, "beyond the free atoms' filled and partly filled shells": 18}, "rms_radius_Å": 2.1, "without_that_electron_it_is_a": "quintet"}}, "breaking": {"a_threshold_is": "The least energy that an electron has to bring, for two parts at rest in their lowest forms. An ion can appear later than that, since no barrier or rate of breaking is calculated, and attachment happens only at the molecule's resonances, which aren't calculated either. A negative threshold means that the step gives out energy. To break a bond into neutrals or an ion pair, an electron usually has to excite the molecule first, which can take several eV more than the energy given. Only the breaks that are listed were calculated, and another, such as one within a ligand or the loss of H2 or HX, may need less.", "breaks": [{"parts": [{"species": "Fe", "name": "iron atom", "spins": {"Fe": "quintet", "Fe⁺": "sextet", "Fe⁻": "quartet"}, "in_ωB97M-V_eV": {"adiabatic ionisation energy": 8.07, "adiabatic electron affinity": 0.11}}, {"species": "1,3-C4H6", "name": "1,3-butadiene", "spins": {"1,3-C4H6": "singlet", "1,3-C4H6⁺": "doublet"}, "in_ωB97M-V_eV": {"adiabatic ionisation energy": 8.76}, "notes": ["No form of 1,3-C4H6⁻ was found that holds its electron and lies less than 1 eV above 1,3-C4H6, in ωB97X-D3(BJ) and without zero-point energy."]}], "thresholds": [{"bond dissociation energy at 0 K": "Fe(C4H6) → Fe + 1,3-C4H6", "eV": {"ωB97M-V": 0.75, "PBE0-D3(BJ)": 1.18, "r²SCAN-D4": 1.59, "B2GP-PLYP-D3(BJ)": 0.63, "CCSD(T)": 0.92}, "agreement": "They agree on its sign, and span 0.96 eV (128% of ωB97M-V's).", "of_which_eV": {"zero-point": 0.0, "spin–orbit": 0.0}}, {"dissociative ionisation": "e⁻ + Fe(C4H6) → Fe⁺ + 1,3-C4H6 + 2 e⁻", "eV": {"ωB97M-V": 8.81, "PBE0-D3(BJ)": 8.84, "r²SCAN-D4": 9.33, "B2GP-PLYP-D3(BJ)": 8.43, "CCSD(T)": 8.8}, "agreement": "They agree on its sign, and span 0.90 eV (10% of ωB97M-V's).", "of_which_eV": {"zero-point": 0.0, "spin–orbit": 0.0}, "dissociation_energy_of_Fe(C4H6)⁺_into_these_in_ωB97M-V_eV": 2.57}, {"dissociative ionisation": "e⁻ + Fe(C4H6) → Fe + 1,3-C4H6⁺ + 2 e⁻", "eV": {"ωB97M-V": 9.5, "PBE0-D3(BJ)": 9.86, "r²SCAN-D4": 10.21, "B2GP-PLYP-D3(BJ)": 9.44, "CCSD(T)": 9.96}, "agreement": "They agree on its sign, and span 0.77 eV (8% of ωB97M-V's).", "of_which_eV": {"zero-point": -0.02, "spin–orbit": 0.0}, "dissociation_energy_of_Fe(C4H6)⁺_into_these_in_ωB97M-V_eV": 3.25}, {"dissociative attachment": "e⁻ + Fe(C4H6) → Fe⁻ + 1,3-C4H6", "eV": {"ωB97M-V": 0.64, "PBE0-D3(BJ)": 0.95, "r²SCAN-D4": 1.13, "B2GP-PLYP-D3(BJ)": 0.57, "CCSD(T)": 1.0}, "agreement": "They agree on its sign, and span 0.56 eV (87% of ωB97M-V's).", "of_which_eV": {"zero-point": 0.0, "spin–orbit": 0.0}, "dissociation_energy_of_Fe(C4H6)⁻_into_these_in_ωB97M-V_eV": 1.24}, {"ion pair": "e⁻ + Fe(C4H6) → Fe⁻ + 1,3-C4H6⁺ + e⁻", "eV": {"ωB97M-V": 9.39, "PBE0-D3(BJ)": 9.63, "r²SCAN-D4": 9.74, "B2GP-PLYP-D3(BJ)": 9.37, "CCSD(T)": 10.03}, "agreement": "They agree on its sign, and span 0.66 eV (7% of ωB97M-V's).", "of_which_eV": {"zero-point": -0.02, "spin–orbit": 0.0}}]}], "notes": ["In ωB97M-V the lowest dissociative ionisation here is e⁻ + Fe(C4H6) → Fe⁺ + 1,3-C4H6 + 2 e⁻, at 8.81 eV. It's the lowest in the other methods too."]}, "structures": [{"species": "Fe(C4H6)", "spin": "quintet", "⟨S²⟩_in_ωB97M-V": 6.04, "spins_relaxed": ["triplet", "quintet"], "electronic_energies_of_other_low_spins_over_this_one_eV": {"triplet": {"ωB97M-V": 0.31, "PBE0-D3(BJ)": 0.54, "r²SCAN-D4": 0.39, "B2GP-PLYP-D3(BJ)": 0.29, "note": "This is a mixture of spins (⟨S²⟩ is 2.33 in ωB97M-V), so the pure triplet's gap may differ much."}}, "in_ωB97X-D3(BJ)": {"parts": [{"part": "Fe", "count": 1, "Hirshfeld_charge_e": 0.3, "Hirshfeld_spin": 3.74}, {"part": "C4H6", "count": 1, "distances_Å": {"Fe–C": [2.046, 2.046, 2.264, 2.265]}, "Hirshfeld_charge_e": -0.3, "Hirshfeld_spin": 0.26}], "zero_point_energy_eV": 2.335, "atoms_Å": "Fe 0.000 0.000 0.000; C 0.627 -1.854 -0.596; C 1.761 -1.410 0.192; C 2.253 -0.115 0.195; C 1.700 0.973 -0.589; H 0.266 -2.859 -0.409; H 0.630 -1.609 -1.662; H 2.085 -2.051 1.008; H 2.920 0.146 1.013; H 2.097 1.963 -0.398; H 1.541 0.792 -1.657"}}, {"species": "Fe(C4H6)⁺", "spin": "quartet", "⟨S²⟩_in_ωB97M-V": 3.84, "spins_relaxed": ["doublet", "quartet", "sextet"], "starts_relaxed": {"by the learned potential": 42, "by DFT": 7}, "in_ωB97X-D3(BJ)": {"parts": [{"part": "Fe", "count": 1, "Hirshfeld_charge_e": 0.6, "Hirshfeld_spin": 3.01}, {"part": "C4H6", "count": 1, "distances_Å": {"Fe–C": [2.183, 2.183, 2.189, 2.19]}, "Hirshfeld_charge_e": 0.4, "Hirshfeld_spin": -0.01}], "zero_point_energy_eV": 2.365, "atoms_Å": "Fe 0.000 0.000 0.000; C 0.705 -1.906 -0.815; C 1.658 -1.419 0.036; C 2.182 -0.052 0.040; C 1.800 0.952 -0.806; H 0.307 -2.903 -0.673; H 0.501 -1.449 -1.788; H 1.939 -2.027 0.890; H 2.796 0.208 0.897; H 2.170 1.958 -0.659; H 1.345 0.753 -1.782"}}, {"species": "Fe(C4H6)⁻", "spin": "quartet", "⟨S²⟩_in_ωB97M-V": 4.26, "spins_relaxed": ["doublet", "quartet", "sextet"], "electronic_energies_of_other_low_spins_over_this_one_eV": {"sextet": {"ωB97M-V": 0.17, "PBE0-D3(BJ)": 0.06, "r²SCAN-D4": 0.17, "B2GP-PLYP-D3(BJ)": -0.07}}, "starts_relaxed": {"by the learned potential": 32, "by DFT": 6}, "in_ωB97X-D3(BJ)": {"parts": [{"part": "Fe", "count": 1, "Hirshfeld_charge_e": -0.2, "Hirshfeld_spin": 2.92}, {"part": "C4H6", "count": 1, "distances_Å": {"Fe–C": [2.09, 2.09, 2.444, 2.444]}, "Hirshfeld_charge_e": -0.79, "Hirshfeld_spin": 0.08}], "zero_point_energy_eV": 2.279, "atoms_Å": "Fe 0.000 0.000 0.000; C 0.759 -1.895 -0.448; C 1.932 -1.458 0.334; C 2.413 -0.177 0.340; C 1.821 0.930 -0.435; H 0.418 -2.906 -0.224; H 0.842 -1.755 -1.532; H 2.308 -2.128 1.109; H 3.136 0.073 1.118; H 2.228 1.913 -0.202; H 1.794 0.779 -1.521"}}], "notes_on_the_results": {"doubts": ["ωB97M-V is 0.64 eV from CCSD(T) for e⁻ + Fe(C4H6) → Fe⁻ + 1,3-C4H6⁺ + e⁻ (and over 0.35 eV for 2 more thresholds), so the main value is unsure.", "In the reference determinant of B2GP-PLYP-D3(BJ), Fe(C4H6)⁺ is a mixture of spins (⟨S²⟩ is 4.23, against 3.75 for a pure quartet), which makes B2GP-PLYP-D3(BJ) less sure.", "The methods disagree on the spin of Fe(C4H6)⁻: the sextet is lower in B2GP-PLYP-D3(BJ), by up to 0.07 eV. The relaxed Fe(C4H6)⁻ is taken as the quartet in every method.", "In ωB97M-V, Fe(C4H6)⁻ is a mixture of spins (⟨S²⟩ is 4.26, against 3.75 for a pure quartet), and no energy is corrected for that.", "The methods disagree on the spin of Fe⁺: the quartet is lower in ωB97M-V, by up to 0.13 eV. The relaxed Fe⁺ is taken as the sextet in every method.", "In ωB97M-V, Fe(C4H6)⁺ at the neutral's structure is a mixture of spins (⟨S²⟩ is 4.07, against 3.75 for a pure quartet), and no energy is corrected for that.", "In ωB97M-V, Fe(C4H6)⁻ at the neutral's structure is a mixture of spins (⟨S²⟩ is 4.23, against 3.75 for a pure quartet), and no energy is corrected for that."]}, "run_times": ["ωB97X-D3(BJ) relaxations of a neutral species, with its vibrations, and its single points in four functionals and with spin–orbit coupling, and its ions at that structure, its Hartree–Fock orbitals and its dipole in small fields, in PySCF, 3 runs (1 to 11 atoms): 86 to 1,850 s each on 4 vCPUs (AMD EPYC).", "CCSD(T) in a quadruple-zeta basis, in PySCF, 6 runs (11 atoms): 1,023 to 1,854 s each on 16 vCPUs (AMD EPYC, Intel Xeon).", "search over the ions' shapes, conformers and spins, with the learned potential OrbMol-v2, 2 runs (10 to 11 atoms): 55 to 75 s each on 4 vCPUs (AMD EPYC).", "ωB97X-D3(BJ) relaxations of a cation, with its vibrations, and its single points in four functionals and with spin–orbit coupling, in PySCF, 3 runs (1 to 11 atoms): 60 to 1,868 s each on 4 vCPUs (AMD EPYC).", "ωB97X-D3(BJ) relaxations of an anion, with its vibrations, and its single points in four functionals and with spin–orbit coupling, in PySCF, 2 runs (1 to 11 atoms): 66 to 3,221 s each on 4 vCPUs (AMD EPYC).", "CCSD(T) in a quadruple-zeta basis, in PySCF, 3 runs (1 atoms): 18 to 33 s each on 4 vCPUs (AMD EPYC).", "CCSD(T) in a quadruple-zeta basis, in PySCF, 2 runs (10 atoms): 155 to 211 s each on 8 vCPUs (AMD EPYC).", "ωB97X-D3(BJ) relaxations of an anion, in PySCF (10 atoms): 63 s on 4 vCPUs (AMD EPYC)."]}